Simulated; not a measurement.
{"formula": "MgTiN2", "space_group": "Pnma", "property": "lattice thermal conductivity", "of": {"temperature_K": 600}, "method": {"name": "the phonons' Boltzmann equation with three-phonon, four-phonon and isotope scattering, and wave-like tunnelling between branches, on forces from r²SCAN", "program": "The DFT code, phono3py 4.13 and FourPhonon 1.3, with our own scripts for the force constants", "known_error": "In our test of r²SCAN near 300 K on 7 crystals with such strongly damped phonons, it was typically a factor of 1.4 from the measured value, and mostly too low."}, "notes": ["The crystal is taken as perfectly ordered, and any mixing of its elements on one kind of site, as in a solid solution, would usually lower the conductivity, and greatly if their masses differ widely.", "The conductivity is a mean over directions, for the perfect lattice as it is at 0 K, whether or not that survives to this temperature.", "The force constants were fitted to the forces in 86 randomly displaced supercells, with Born charges found by perturbation theory with r²SCAN.", "The strongest bonds set the cubic forces' share, which says little of a loosely held atom.", "The carriers' medians are weighted by the heat that each mode carries, and that of the free path needn't be the product of the other two. These medians follow whichever modes still carry the heat, so more scattering can raise them.", "The carriers' speed along a direction is only its part that way, and the figures that name no direction are of the mean.", "Branches are counted from the lowest at each wavevector.", "The phonons' mesh has 539 wavevectors, and a listed mode's share of the heat is that of all its equivalent wavevectors together. The modes nearest Γ also stand for the longer waves that the mesh misses, so their shares, and those of the lowest frequencies, depend on the mesh. The four-phonon rates are sampled at random, so the lifetime and share of a mode that is scattered mostly that way can be far off.", "Tunnelling between branches is in the conductivity, and is left out of the shares of the heat and of the medians.", "The grains' walls are taken to scatter every phonon. The values by axis within one grain have the bulk crystal's tunnelling.", "An element's sites are numbered in the order in which the structure lists them.", "Wavevectors q are in the reciprocal axes of the conventional cell."], "caution": "Some of these results are doubtful; see the notes after them.", "values": {"conductivity_W_per_m_K": 9.7, "conductivity_by_axis_W_per_m_K": {"a": 6.7, "b": 16, "c": 6.5}, "isotopically_pure_conductivity_W_per_m_K": 9.8, "conductivity_in_100_nm_grains_W_per_m_K": 6.7, "conductivity_by_axis_within_one_100_nm_grain_W_per_m_K": {"a": 4.8, "b": 11, "c": 4.5}, "frequency_below_which_heat_is_carried_in_100_nm_grains_cm-1": {"50%": 141, "90%": 354}, "percent_of_heat_by_the_lowest_three_branches_in_100_nm_grains": 53, "lattice_thermal_diffusivity_mm2_per_s": 3.0, "isochoric_heat_capacity_MJ_per_m3_K": 3.28, "heat_carriers": {"median_free_path_nm": 36, "median_speed_km_per_s": 4.8, "median_lifetime_ps": 7.2, "percent_of_heat_capacity_that_carries_half_the_heat": 0.62}, "heat_carriers_along_the_best_direction": {"median_speed_km_per_s": 4.8, "median_lifetime_ps": 4.3, "percent_of_heat_capacity_that_carries_half_the_heat": 0.41}, "heat_carriers_along_the_worst_direction": {"median_speed_km_per_s": 3.6, "median_lifetime_ps": 9.0, "percent_of_heat_capacity_that_carries_half_the_heat": 0.2}, "frequency_below_which_heat_is_carried_cm-1": {"50%": 93, "90%": 305}, "percent_of_heat_by_frequency_cm-1": {"0 to 50": 18, "50 to 100": 38, "100 to 150": 12, "150 to 200": 9, "200 to 250": 8, "250 to 300": 6, "300 to 350": 4, "350 to 400": 1, "400 to 450": 1, "over 450": 4}, "percent_of_heat_by_branch": {"1": 35, "2": 21, "3": 12, "4": 2, "5": 3, "6": 5, "7 to 48": 22}, "modes_that_carry_the_most_heat": [{"branch": 2, "at": "q = (0, 1/11, 0)", "equivalent_wavevectors": 2, "frequency_cm-1": 46, "speed_km_per_s": 6.3, "lifetime_ps": 62, "percent_of_heat": 4.4}, {"branch": 1, "at": "q = (0, 1/11, 0)", "equivalent_wavevectors": 2, "frequency_cm-1": 44, "speed_km_per_s": 6.1, "lifetime_ps": 63, "percent_of_heat": 4.1}, {"branch": 1, "at": "q = (1/7, 1/11, 1/7)", "equivalent_wavevectors": 8, "frequency_cm-1": 57, "speed_km_per_s": 5.5, "lifetime_ps": 22, "percent_of_heat": 3.7}, {"branch": 1, "at": "q = (1/7, 1/11, 0)", "equivalent_wavevectors": 4, "frequency_cm-1": 54, "speed_km_per_s": 5.7, "lifetime_ps": 32, "percent_of_heat": 3.4}, {"branch": 2, "at": "q = (0, 1/11, 1/7)", "equivalent_wavevectors": 4, "frequency_cm-1": 50, "speed_km_per_s": 5.7, "lifetime_ps": 34, "percent_of_heat": 3.3}, {"branch": 1, "at": "q = (1/7, 0, 0)", "equivalent_wavevectors": 2, "frequency_cm-1": 28, "speed_km_per_s": 3.5, "lifetime_ps": 80, "percent_of_heat": 2.0}, {"branch": 1, "at": "q = (0, 0, 1/7)", "equivalent_wavevectors": 2, "frequency_cm-1": 24, "speed_km_per_s": 3.6, "lifetime_ps": 92, "percent_of_heat": 1.9}, {"branch": 2, "at": "q = (0, 0, 1/7)", "equivalent_wavevectors": 2, "frequency_cm-1": 43, "speed_km_per_s": 6.0, "lifetime_ps": 32, "percent_of_heat": 1.9}], "heat_capacity_weighted_anharmonic_linewidth_percent_of_frequency": 4.0, "cubic_forces_at_classical_thermal_displacements_percent_of_harmonic": 19, "four_phonon_percent_of_heat_carrying_phonons_scattering": 15, "tunnelling_percent_of_conductivity": 10}, "structure": {"cell": {"a": 6.073, "b": 4.258, "c": 7.077}, "sites": [["Mg", "4c", 0.0839, 0.25, 0.1198], ["Ti", "4c", 0.0772, 0.25, 0.6282], ["N", "4c", 0.4031, 0.25, 0.64], ["N", "4c", 0.4294, 0.25, 0.1117]], "relaxed_in": "r²SCAN", "starting_structure": "a calculated one from the Materials Project"}, "ground_state": {"method": "r²SCAN", "program": "dft", "energy_above_hull_meV_per_atom": 36, "magnetic_order": "none"}, "notes_on_the_results": {"notes": ["The conductivity would be 23% higher without four-phonon scattering, and 1% lower in the relaxation-time approximation.", "Our own correction for the longest sound waves, which phono3py's mesh samples poorly, gives 13% of the conductivity.", "Tunnelling isn't calculated again for the mean values without four-phonon scattering, with one isotope of each element and in grains, but is held at 0.99 W/(m K).", "By the fitted force constants, the lowest optical mode at Γ is 132 cm⁻¹, moving the atoms mostly along b, with 51% of its kinetic energy on N (39% on N2 and 12% on N1) and 45% on Ti; and the lowest mode of the waves that double the cell, at q = (1/2, 0, 0), is 89 cm⁻¹, moving the atoms mostly along c, with 43% of its kinetic energy on Ti, 30% on N (15% on N2 and 15% on N1) and 27% on Mg.", "At 600 K its phonons are strongly damped. Heat then also shifts their frequencies, which is left out, and can change the value by a third or more.", "A separate calculation of its harmonic spectrum, by frozen waves, found no imaginary mode at its own wavevectors.", "The remaining notes are on the crystal's structure and ground state.", "The crystal lies 36 meV per atom above another structure of this formula, one from the Materials Project in space group R-3m.", "At its size, the gap in r²SCAN is typically 20 to 40% too narrow, by our tests, and can be under half the real one."]}, "run_times": {"this_property": ["Drawing of randomly displaced supercells: 2 s on 4 vCPUs (AMD EPYC).", "r²SCAN single point, 90 runs: from 10 s (64 atoms, 2×2×2 k-mesh) to 59 s (80 atoms, 3×3×3 k-mesh) on 16 vCPUs (AMD EPYC), summing to 28 min.", "r²SCAN DFPT permittivity and Born charges with their ground state (16 atoms, 120 k-points, 616-point k-mesh for the density and further k-points of its own for the field's response): 98 s on 16 vCPUs (AMD EPYC).", "phono3py and FourPhonon, phonon Boltzmann transport with three-phonon scattering and randomly sampled four-phonon processes, after a fit of force constants to given forces (16 atoms, 539 three-phonon q-points): 3.5 min on 16 vCPUs (AMD EPYC).", "Together these used 8.7 vCPU-hours."]}}